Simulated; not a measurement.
{"formula": "Rb2PO3F", "space_group": "Pnma", "property": "spin–orbit splittings at the band edges", "method": {"name": "r²SCAN with spin–orbit coupling", "program": "dft", "known_error": "In our tests on 11 semiconductors with no atom heavier than tellurium, r²SCAN's split-off energies were typically 5% under the measured ones (in Carrier and Wei, arXiv:cond-mat/0403409), while its gaps are usually too narrow, and its spin splittings have had only one test against measurement (Sakano et al., arXiv:1205.3005)."}, "notes": ["The bands, and so the gap, were made self-consistent with spin–orbit coupling, with no atom moved.", "The crystal has an inversion, which with time reversal keeps every level twofold, so no band's spins are split.", "The remaining notes are on the crystal's structure and ground state.", "The gap in r²SCAN is typically 20 to 30% too narrow, by our tests."], "values": {"r²SCAN_gap_without_the_coupling_eV": 5.19, "r²SCAN_gap_with_the_coupling_eV": 5.19, "valence_top_at": "Γ", "conduction_bottom_at": "Γ", "valence_spin_splitting_meV": 0, "valence_spin_splitting_coefficient_α_eV_Å": 0, "conduction_spin_splitting_meV": 0, "conduction_spin_splitting_coefficient_α_eV_Å": 0}, "structure": {"cell": {"a": 7.898, "b": 6.116, "c": 10.511}, "sites": [["Rb", "4c", 0.0037, 0.25, 0.2158], ["Rb", "4c", 0.1713, 0.25, 0.5796], ["P", "4c", 0.2421, 0.25, 0.9158], ["O", "4c", 0.3068, 0.25, 0.0511], ["O", "8d", 0.2251, 0.5417, 0.343], ["F", "4c", 0.0346, 0.25, 0.933]], "relaxed_in": "r²SCAN", "starting_structure": "a measured one from the Crystallography Open Database"}, "ground_state": {"method": "r²SCAN", "program": "dft", "energy_above_hull_meV_per_atom": 0, "magnetic_order": "none"}, "notes_on_the_results": {"notes": ["Without the coupling, neither edge is a threefold level that lies clear of the other bands, so no split-off energy is given."]}, "run_times": {"this_property": ["r²SCAN+SOC single point with band energies (28 atoms, 24 k-points, with a search for the band edges over many further k-points): 29 s on 16 vCPUs (AMD EPYC)."]}}